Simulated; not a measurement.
{"formula": "Ti6MoCo", "space_group": "I4/mmm", "property": "magnetic ground state among collinear orders", "method": {"name": "r²SCAN", "program": "dft", "known_error": "On metals of V to Ni other than oxides and halides in our tests, it told rightly whether a magnet has a net moment or is an antiferromagnet in 82 of 96, made strong magnets' net moments 14% too large on average, and gave moments to 13 of 22 that have no magnetic order. Its competing phases and elements may have used any of our builds. Put on one zero, their energies agreed within 0.13 meV per atom in nine of ten, but about one magnetic run in fifty ended in another state."}, "notes": ["The moments are spins alone, and a site's is that within a sphere whose radius is about 0.4 of its atom's shortest bond.", "A label such as Ti1 counts that element's sites, in the structure's order.", "r²SCAN puts the magnetic metals Cr, Fe and Co too low in energy beside many of their compounds, so one that has been made can seem unstable, most of all where that element is among its competing phases.", "Plain r²SCAN's moments in the antiferromagnetic metals that we tested were about right where the measured ones are large, but 1 to 2 μB too high where those are about 2 μB or less. Plain r²SCAN also gives moments, small or large, to many metals that have no magnetic order."], "caution": "Some of these results are doubtful; see the notes after them.", "values": {"magnetic_order": "antiferromagnetic", "kind_of_order_is_decided_in_this_method": true, "net_moment_μB_per_formula_unit": 0.0, "site_moments_μB": {"Ti1": [0.81, -0.81], "Ti2": [0.05, -0.05], "Mo": [0.1, -0.1], "Co": [1.24, -1.24]}, "list_of_orders": [{"order": "the ground state's order (spins opposed in all of the Ti1–Ti1 pairs at 3.08 Å and none of the Co–Co pairs at 4.36 Å)", "energy_meV_per_magnetic_atom": -16.1}, {"order": "spins opposed in half of the Ti1–Ti1 pairs at 3.08 Å and all of the Co–Co pairs at 4.36 Å (0.5 μB on Ti)", "energy_meV_per_magnetic_atom": -13.9}, {"order": "spins opposed in half of the Co–Co pairs at 4.36 Å (no moment on Ti)", "energy_meV_per_magnetic_atom": -4.0}, {"order": "parallel spins (no moment on Ti)", "energy_meV_per_magnetic_atom": 0}]}, "structure": {"cell": {"a": 4.364, "c": 13.447}, "sites": [["Ti", "4e", 0, 0, 0.2503], ["Ti", "8g", 0, 0.5, 0.1105], ["Mo", "2a", 0, 0, 0], ["Co", "2b", 0, 0, 0.5]], "relaxed_in": "r²SCAN", "starting_structure": "a calculated one from the Alexandria database"}, "ground_state": {"method": "r²SCAN", "program": "dft", "energy_above_hull_meV_per_atom": 64}, "notes_on_the_results": {"notes": ["By their coarse meshes of k-points, the list's energies can be several meV off.", "Spins are opposed in all of the Ti1–Ti1 pairs at 3.09 Å and in none of the Co–Ti1 pairs at 3.36 Å. The spins form alternating (100) layers, 2.2 Å apart.", "This is the lowest state found from six collinear starts. The list's distances and energies, per magnetic atom, are from rougher runs with fewer k-points, on the structure relaxed from parallel spins. With the two compared states relaxed and with the full k-points, this state lies 18.1 meV per magnetic atom below parallel spins. The list leaves out the state without moments, which lies at +13.5. The atoms that count as magnetic here are 1/3 of the Ti and all of the Co."]}}